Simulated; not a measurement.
{"formula": "InGe2NbO8", "space_group": "I-4m2", "property": "dielectric response", "method": {"name": "r²SCAN perturbation theory, at 0 K", "program": "dft", "known_error": "In our tests against measurements, in r²SCAN, electronic permittivities under 5, in transition metals' compounds, were typically 10% off (4 crystals), and static ones under 20 were 4% off (85, mostly measured at room temperature)."}, "notes": ["The indices and the reflectance, at normal incidence, hold well below the gap and above the vibrations, and the polarisability is by Clausius and Mossotti's relation. A single permittivity is a mean over directions, and the single index and the reflectance follow from the mean electronic permittivity. The principal indices are listed lowest first, and the birefringence is their spread.", "Tensors have x along a and y in the plane of a and b, and a Born tensor is that of the atom at its site's listed position, with a row for each direction of the field. An element's sites are numbered in the structure's order.", "The listed frequencies are harmonic, at Γ and transverse, with each degenerate set given once. Stability away from Γ wasn't calculated.", "The static permittivity is for a cell that keeps its shape, so it leaves out any part from a piezoelectric strain.", "The remaining notes are on the crystal's structure and ground state.", "In a wide-gap oxide of Ti, V, Nb, Ta, Mo or W, the gap in r²SCAN is typically 0 to 15% below the measured edge of absorption, by our tests."], "caution": "Some of these results are doubtful; see the notes after them.", "values": {"static_permittivity": 16.5, "electronic_permittivity": 4.55, "ionic_permittivity": 12.0, "refractive_index": 2.13, "principal_refractive_indices": [2.092, 2.092, 2.212], "birefringence": 0.12, "reflectance_below_the_gap": 0.131, "electronic_polarisability_Å3_per_formula_unit": 17.7, "static_permittivity_tensor": [[17.5, 0, 0], [0, 17.5, 0], [0, 0, 14.6]], "electronic_permittivity_tensor": [[4.38, 0, 0], [0, 4.38, 0], [0, 0, 4.89]], "born_charges_e": [{"site": "In", "mean": 3.72, "tensor": [[4.01, 0, 0], [0, 4.01, 0], [0, 0, 3.15]]}, {"site": "Ge1", "mean": 4.22, "tensor": [[4.21, 0, 0], [0, 4.21, 0], [0, 0, 4.24]]}, {"site": "Ge2", "mean": 3.32, "tensor": [[2.55, 0, 0], [0, 2.55, 0], [0, 0, 4.87]]}, {"site": "Nb", "mean": 6.33, "tensor": [[6.54, 0, 0], [0, 6.54, 0], [0, 0, 5.91]]}, {"site": "O1", "mean": -2.42, "tensor": [[-4.09, 0, 0.9], [0, -1.27, 0], [0.7, 0, -1.91]]}, {"site": "O2", "mean": -1.98, "tensor": [[-2.17, 0, 0.01], [0, -1.12, 0], [-0.22, 0, -2.63]]}], "infrared_active_frequencies_cm-1": [142, 143, 172, 247, 256, 291, 301, 314, 379, 426, 439, 540, 697, 780, 787, 878], "permittivity_that_each_adds": [1.36, 0.27, 1.26, 0.31, 4.39, 2.07, 0.1, 0.12, 0.12, 0.43, 0.03, 0.11, 1.17, 0.23, 0.0, 0.02], "other_optical_frequencies_cm-1": [106, 201, 229, 373, 378, 529, 871, 908], "highest_polar_longitudinal_frequency_cm-1": 898}, "structure": {"cell": {"a": 6.615, "c": 6.268}, "sites": [["In", "2a", 0, 0, 0], ["Ge", "2b", 0, 0, 0.5], ["Ge", "2c", 0, 0.5, 0.25], ["Nb", "2d", 0, 0.5, 0.75], ["O", "8i", 0.1987, 0, 0.3167], ["O", "8i", 0.3187, 0, 0.9527]], "relaxed_in": "r²SCAN", "starting_structure": "a calculated one from the Alexandria database"}, "ground_state": {"method": "r²SCAN", "program": "dft", "energy_above_hull_meV_per_atom": 97, "magnetic_order": "none"}, "notes_on_the_results": {"notes": ["The k-mesh may be coarse for the vibrations. It wasn't refined further, since a small error in their forces would change the static permittivity by under 4%.", "Of the 12.0 that the ions add to the mean permittivity, 4.39 comes from the vibration at 256 cm⁻¹ (kinetic energy 61% O and 30% Nb), 2.07 from that at 291 cm⁻¹ (52% Nb and 38% O) and 1.36 from that at 142 cm⁻¹ (43% Ge, 29% In and 20% O). The polar vibrations' mean frequency, weighted by what each adds and taken over inverse squares, is 229 cm⁻¹.", "The lowest optical vibration's kinetic energy is 100% O, and the highest one's 100% O."]}, "run_times": {"this_property": ["r²SCAN DFPT Γ-point phonons, permittivity and Born charges with their ground state (12 atoms, 4×4×4 k-mesh, further k-points of its own for the field's response): 20 s on 16 vCPUs (Intel Xeon)."]}}